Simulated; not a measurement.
{"formula": "RuIrPd", "space_group": "P3m1", "property": "Bader charges", "method": {"name": "r²SCAN, with Bader's analysis of the density", "program": "our DFT code", "known_error": "In our tests on over 100 crystals, our DFT code's and VASP's mean charges of an element differed by 0.01 e in the median, and by about 0.3 e at most, in perchlorates, where our DFT code's match a calculation with all the electrons."}, "notes": ["A Bader charge is not an oxidation state: in a salt it's usually smaller, and in an alloy it also counts how the atoms share the space.", "Our own script averages the atoms' charges, and gives any maximum of the density on a bond between two like atoms of a non-metal or metalloid to those atoms.", "Electrons between the atoms, as in an electride, count as an atom's unless the density has a maximum there.", "The values leave out spin–orbit coupling."], "structure": {"cell": {"a": 2.715, "c": 13.328}, "sites": [["Ru", "1a", 0, 0, 0], ["Ru", "1b", "1/3", "2/3", 0.16], ["Ir", "1a", 0, 0, 0.319], ["Ir", "1c", "2/3", "1/3", 0.838], ["Pd", "1b", "1/3", "2/3", 0.6653], ["Pd", "1c", "2/3", "1/3", 0.4906]], "relaxed_in": "r²SCAN", "starting_structure": "a calculated one from the Alexandria database"}, "values": {"mean_charges_e": {"Ru": 0.14, "Ir": -0.12, "Pd": -0.02}, "mean_basin_volumes_Å3": {"Ru": 13.2, "Ir": 15.0, "Pd": 14.4}}, "ground_state": {"method": "r²SCAN", "program": "our DFT code", "energy_above_hull_meV_per_atom": 51, "magnetic_order": "none"}, "run_times": {"this_property": ["Our DFT code, r²SCAN single point with Bader charges (6 atoms, 972 k-points): 16 s on 4 vCPUs (AMD EPYC)."]}}